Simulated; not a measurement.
{"film": "amorphous In–Ga–Zn oxide (In:Ga:Zn = 10:1:1)", "defect": "one H in an oxygen vacancy", "method": "Plane-wave PAW DFT in VASP 6.6.1, with the potentials In_d, Ga_d_GW, Zn, O and H, at 450 eV, in a periodic amorphous cell of about 72 metal atoms, made self-consistent at the one k-point (¼, ¼, ¼). Each run begins with a rough one in PBEsol, which in a charged cell gives a BRMIX warning, as it starts from neutral atoms. Every run is a single point at a structure that r²SCAN relaxed in our DFT code, in a cell that a learned potential had quenched. A defect's structure is a minimum from a search about one site. It needn't be the lowest there, nor its charge the stable one. The cell has one defect for about 100 O, and a uniform background cancels any charge. Its O are matched to the perfect film's by the least movement, which also names any vacant site, and a distance from the defect is from the nearest of that site and its H. r²SCAN and LAK are meta-GGAs, and HSE06 is a screened hybrid. A shift is a core electron's binding energy, as XPS sees it, less its element's mean in the perfect cell. An initial-state shift has no hole, and is that of the depth of r²SCAN's 1s level, for the metals too. A shift with the hole comes from the cost in total energy of taking an electron from one atom's O 1s, In 3d, Ga 2p or Zn 2p shell and out of the cell, while the valence electrons relax, without spin, and the atoms and the other core electrons are held. That cost less the 1s level's depth is set against its mean over eight O, or two atoms of that metal, drawn at random from the perfect cell, and the difference is added to the initial-state shift. A defect's cell is aligned with the perfect one on the levels of the half of the atoms that lie furthest from the defect. The atoms described are any hydroxyl's O, the nearest metal to any H on metal and, where electrons are trapped, the nearby metal or pair of metals whose spheres gain most s electrons in r²SCAN. Beside an H, those must also match the metals that hold the electrons in our DFT code. If that leaves no O or no metal, the most changed one is added, which is that within 4 Å whose 1s level the defect moves most, up or down. In, Ga and Zn count as bonded to O within 2.65, 2.35 and 2.5 Å, and to H within 2.45, 2.2 and 2.25, and H to O within 1.3.", "film's_making": "The film is modelled by 7 cubic, periodic and stoichiometric cells of 177 atoms, with no surface and no hydrogen of their own. A learned potential cooled each from a melt, at 30 K/ps from 1,900 to 700 K, at no pressure. Most compositions were cooled more slowly, but those like this one then tend to crystallise. 1 more of this film's cells was dropped for beginning to crystallise. r²SCAN relaxed the cells to zero pressure, though a cube keeps a shear stress of about 1 GPa, and aged them: it put a vacancy (neutral, and +2) or a proton at each O, or a hydride beside each metal atom, relaxed, undid that and relaxed again, and kept any form that was over 0.04 eV lower with no O–O or metal–metal bond. A wider search can still find lower ones. A sputtered or ALD film isn't made so, and its structure may differ.", "known_errors": "An initial-state shift can have the wrong sign beside a defect: in our first 450 or so defects, r²SCAN's hole added 0.4 to 1.0 eV at a hydroxyl, and took 0.3 to 1.0 eV from a metal with trapped electrons, 0.2 ± 0.1 from a hydride's metal and 0.1 ± 0.2 from an O beside a vacancy. Beside a charged defect that was alone, with no free carriers, the shifts would be roughly 0.2 eV higher for each positive charge and lower for each negative one, which can be 100% of them, and that isn't added. The few drawn atoms leave the zero of the shifts with a hole unsure by about 0.04 eV, or 8% of a shift of 0.5 eV. In five defects' cells, a cutoff of 600 eV or four k-points moved r²SCAN's shifts by at most 0.01 eV, or 2% of their mean size. Between gases, such shifts were within about 5% of those of PySCF with all electrons, though each metal had only two or three gases. No larger cell was tried, and no second code has repeated a film.", "lab_check": "Against hydroxyls' measured O 1s shifts in eight crystalline hydroxides and oxyhydroxides, r²SCAN's were 14% (0.16 eV) off on average, mostly too small, which passes our bar of 25%. LAK's and HSE06's were 12% off. In amorphous InGaZnO₄, ZnGa₂O₄ and ZnAl₂O₄, seven separations of O 1s from a metal's line, less the same in that metal's own oxide, were 92% (0.23 eV) off in r²SCAN, which misses that bar, though the sources themselves scatter by 0.1 to 0.3 eV. The shifts of metal–metal bonds in GaSe and InSe had the right sign and were 33% too small, but are too few for a test. No shift at a vacancy or a hydride was checked.", "series": "XPS shifts: single H atoms in oxygen vacancies in amorphous In–Ga–Zn oxide (In:Ga:Zn = 10:1:1)", "cell": {"name": "cell 7, site 128", "atoms_with_no_defect": "In60 Ga6 Zn6 O105", "side_Å": 13.43, "film's_density_g/cm³": 6.57}, "charge": "−1", "hydrogen_is": "H on metal", "metals_about_the_vacant_site_in_the_perfect_film": "In2Ga", "atoms_within_4_Å_of_the_defect_or_described_below,_by_their_numbers_in_this_cell,_xyz_in_Å": "the vacant site: -1.91 -0.34 -0.20; H 176: 0.00 0.00 0.00; Ga 65: -0.20 1.12 -1.05; In 10: -2.68 0.04 1.10; In 18: -2.58 -2.26 -0.85; O 75: 0.42 0.33 -2.70; O 161: 2.05 -0.87 1.64; O 88: -0.11 2.77 -0.17; O 139: -1.61 1.83 -2.12; O 72: -0.63 -2.62 -1.51; O 85: -2.89 2.34 0.73; O 129: 2.35 1.64 -0.93; O 133: -0.99 1.27 2.62; In 33: 0.82 0.34 2.96; O 167: -3.41 -2.99 0.93; In 38: 3.29 0.25 0.38; O 165: -2.86 -1.10 2.94; O 142: -3.98 -1.99 -2.40; Zn 68: 2.37 -0.02 -2.58; In 19: 1.17 -2.76 1.84; O 94: -4.92 0.04 1.64; O 79: 2.28 1.75 2.12; Zn 71: -3.31 1.35 -3.05; In 12: 1.85 3.16 0.57; In 9: -1.07 3.22 1.68; In 46: -0.06 -1.85 -3.32; O 148: 0.07 -1.72 3.43; O 103: -4.94 0.69 -2.45", "about_this_form": ["A wider search in r²SCAN has since found a lower form at this site and charge.", "In r²SCAN this form's highest filled level lies over the conduction edge or within 0.3 eV of it, so in a larger cell the band may take its electrons.", "Its H is bonded as at charge +1, and metals nearby trap the two further electrons. Except in Ga-rich films with no In, such forms nearly always lie over their site's form at +1 in HSE06, even with the Fermi level at the conduction edge."], "atoms": [{"line": "O 1s of atom 103", "is": "the most changed O within 4 Å", "neighbours_(and_how_many_O_each_metal_has)": "Ga at 1.84 Å (4 O), Zn at 1.87 Å (4 O), In at 2.12 Å (5 O)", "from_the_defect_Å": 3.91, "in_the_perfect_film": "Ga at 1.87 Å (4 O), Zn at 1.89 Å (4 O), In at 2.24 Å (5 O), In at 2.55 Å (5 O)", "moved_from_there_Å": 0.66, "initial-state_shift_in_r²SCAN_eV": -0.15, "of_which_the_change_from_the_perfect_film_eV": -0.6, "shift_with_the_hole_eV": {"r²SCAN": 0.05, "LAK": 0.03, "HSE06": 0.01}}, {"line": "Ga 2p of atom 65", "is": "the nearest metal to an H on metal", "neighbours": "O at 1.87, 1.91 and 1.93 Å; H at 1.55 Å; nearest metal In at 3.04 Å", "from_the_defect_Å": 1.55, "in_the_perfect_film": "O at 1.82, 1.84, 1.87 and 1.91 Å; nearest metal In at 3.11 Å", "moved_from_there_Å": 0.68, "initial-state_shift_in_r²SCAN_eV": 0.48, "of_which_the_change_from_the_perfect_film_eV": 0.09, "shift_with_the_hole_eV": {"r²SCAN": 0.3, "LAK": 0.32, "HSE06": 0.27}}, {"line": "In 3d of atom 10", "is": "a metal with a share of the trapped electrons", "neighbours": "O at 2.17, 2.30, 2.33 and 2.58 Å; nearest metal In at 3.02 Å", "from_the_defect_Å": 1.56, "in_the_perfect_film": "O at 2.06, 2.13, 2.17, 2.24, 2.26 and 2.49 Å; nearest metal In at 3.08 Å", "moved_from_there_Å": 0.6, "s_electrons_gained_in_r²SCAN": 0.22, "initial-state_shift_in_r²SCAN_eV": 0.5, "of_which_the_change_from_the_perfect_film_eV": 0.31, "shift_with_the_hole_eV": {"r²SCAN": -0.14, "LAK": -0.13, "HSE06": -0.18}}, {"line": "In 3d of atom 18", "is": "a metal with a share of the trapped electrons", "neighbours": "O at 2.09, 2.10, 2.10 and 2.32 Å; nearest metal In at 3.02 Å", "from_the_defect_Å": 2.13, "in_the_perfect_film": "O at 2.06, 2.06, 2.10, 2.17 and 2.31 Å; nearest metal In at 3.26 Å", "moved_from_there_Å": 0.1, "s_electrons_gained_in_r²SCAN": 0.07, "initial-state_shift_in_r²SCAN_eV": 0.2, "of_which_the_change_from_the_perfect_film_eV": 0.12, "shift_with_the_hole_eV": {"r²SCAN": -0.27, "LAK": -0.36, "HSE06": -0.29}}], "other_atoms_within_4_Å": {"columns": "the atom (and its neighbours), its distance from the defect in Å, its initial-state shift in r²SCAN, and the change in that from the perfect film, in eV", "rows": ["O 75 (In2GaZn) 2.75 0.61 -0.38", "O 161 (In4) 2.77 0.42 -0.07", "O 88 (In2Ga) 2.77 -0.06 -0.04", "O 139 (In2GaZn) 2.91 0.34 -0.25", "O 72 (In3) 2.93 0.09 -0.01", "O 85 (In4) 2.99 0.32 -0.02", "O 129 (In3Zn) 3.01 0.26 -0.01", "O 133 (In4) 3.08 0.55 -0.09", "In 33 (5 O) 3.09 0.47 0.02", "O 167 (In3Zn) 3.26 -0.11 -0.08", "In 38 (6 O, was 5 O) 3.32 -0.01 -0.02", "O 165 (In3) 3.37 -0.72 -0.11", "O 142 (In2Ga) 3.43 -0.18 -0.26", "Zn 68 (5 O, was 4 O) 3.51 -0.32 -0.36", "In 19 (5 O) 3.52 0.19 0.00", "O 94 (In4Zn, was In3) 3.55 -0.21 0.11", "O 79 (In4, was In3) 3.57 0.22 0.18", "Zn 71 (4 O) 3.59 0.10 -0.24", "In 12 (6 O) 3.71 0.00 -0.03", "In 9 (6 O) 3.79 -0.32 0.00", "In 46 (5 O) 3.81 0.08 0.08", "O 148 (In4) 3.84 0.11 -0.03"]}, "initial-state_shifts_in_r²SCAN_of_the_cell's_104_O": {"mean_change_from_the_perfect_film_of_the_15_within_4_Å_eV": -0.11, "greatest_eV": {"here": 0.78, "at_the_same_sites_in_the_perfect_film": 0.99}, "number_over_+0.8_eV": {"here": 0, "at_the_same_sites_in_the_perfect_film": 1}}, "rough_addition_to_the_shifts_beside_the_defect_if_it_were_alone,_with_no_background_or_free_carriers,_as_a_point_charge_in_the_film's_calculated_static_permittivity_eV": -0.17, "mean_seconds_for_one_hole_on_16_vCPUs,_with_the_last_two_starting_from_r²SCAN's_orbitals": {"the start in PBEsol": 201, "r²SCAN": 281, "LAK": 434, "HSE06": 2302}, "run_times": ["r²SCAN ground state, with core levels and field gradients, in VASP, 2 runs (177 atoms): 565 to 959 s each on 16 vCPUs (AMD EPYC).", "single points with a core hole in r²SCAN, then LAK, then HSE06, in VASP, 4 runs (177 atoms): 2,620 to 3,848 s each on 16 vCPUs (AMD EPYC, Intel Xeon).", "LAK ground state, with core levels and field gradients, in VASP (177 atoms): 549 s on 16 vCPUs (AMD EPYC).", "HSE06 ground state, with core levels and field gradients, in VASP (177 atoms): 3,079 s on 16 vCPUs (AMD EPYC)."]}